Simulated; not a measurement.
{"material": "amorphous Zr₀.₈Ta₀.₂O₂.₁ on Si", "family": "amorphous insulators on silicon, germanium and other cubic channels", "design": {"channel": "Si", "host": "Zr", "guest": "Ta", "share": 0.2, "nitrogen": 0}, "what": "one periodic stack of amorphous Zr₀.₈Ta₀.₂O₂.₁ and Si(001), with two interfaces", "formula": "Ta8Zr32O100Si88", "method": "A stack is periodic, with two abrupt interfaces on Si(001), and has no native oxide, interlayer, hydrogen or fixed charge. The insulator has just enough extra anions to take the electrons of the faces' cut bonds. The insulator was melted and quenched between the faces by the learned potential PET-MAD, with every mass set to 25 u, under restraints that keep the channel whole, its back bonds free of anions, the anions apart and the film unpolarised. Then r²SCAN relaxed it for up to about eight steps at one k-point, with the channel's inner planes held, and lined up the two sides by the potentials at their atoms. The insulator's edges are medians over 6 cells of the glass alone, which PET-MAD quenched and r²SCAN relaxed. They are from PBE0 with 1/ε∞ of exact exchange, in one snapshot of PET-MAD's zero-point and 300 K vibrations. The channel's edges are HSE06's at r²SCAN's lattice, with the valence edge raised as spin–orbit coupling raises r²SCAN's. The code is our DFT code, but for the channel's lattice and spin–orbit shift and the glass's ε∞, which are VASP's.", "check_against_measurements": {"summary": "This method failed its check, against internal photoemission from one group on 12 channels and photoemission from seven groups on silicon. Between channels, a change in the insulator's conduction edge over the channel's valence edge was 0.68 eV off (root mean square), where 0.5 was allowed and predicting no change gives 0.70. A change of insulator was 0.69 eV off for electrons, against 0.64, and 0.87 for holes, against 0.92. Without silica, both were about twice as far off as predicting no change. Against internal photoemission, the conduction edges of insulators other than silica lay 0.5 eV too low on silicon, on average, and 0.5 eV too high on germanium. Barriers for holes were 0.7 eV too high on average, and Al₂O₃'s and HfO₂'s on silicon 0.9 to 2.3 eV too high. Nine of the alloy channels weren't compared, SiGe among them. The channel's gap, which the barrier for electrons subtracts, is unchecked, as are the density, the permittivity and the bonds.", "properties": {}}, "caveats": ["The potential feels no long-range field, and it sets where the ions near the interface end up, and so the interface's dipole. Melting eight pairs again in r²SCAN moved their mean barriers by up to 0.7 eV, and the standard errors leave that out.", "A stack has a gap if r²SCAN gives it over 0.3 eV at its one k-point. The others are averaged in, and the mean is unsound if they are the majority.", "By our own rule, a cell is partly crystallised if its cations' strongest Bragg peak is over half a perfect crystal's. Glassy ones have 0.15 to 0.4 of it, and some lie between.", "The hybrid's gaps of these glasses can miss those of real films by about 2 eV either way. Silica's is 9.9 eV against a measured 8.9 (Afanas'ev and Stesmans, 2000)."], "why_null": "On silicon, melts by this potential put the conduction edges of Al₂O₃, AlN and ZrO₂ 0.9 to 1.7 eV below those from internal photoemission, so such melts' barriers are left null where the cations are mostly Al or mostly Zr.", "against_photoemission": "This very pair wasn't compared. In the check's ZrO₂ on Si, the insulator's conduction edge over the channel's valence edge is 0.57 eV below the median of 3 series of measurements (whose values span 1.0 eV), and the barrier for holes is 0.30 eV above the median of 3 series of measurements (whose values span 0.6 eV). This design may miss by another amount.", "this_stack": {"electron_barrier_ev": null, "hole_barrier_ev": null, "r2scan_gap_at_one_k_point_ev": 1.245}, "mean_of_all_stacks": {"electron_barrier_ev": null, "hole_barrier_ev": null, "percent_with_a_gap": 100.0}, "partly_crystallised": false, "strongest_bragg_peak_of_the_cations": 0.346, "mean_atom_of_the_channel_faces": {"bonds_to_insulator_anions": 2.062, "bonds_to_insulator_cations": 0.0, "bonds_along_the_face": 0.0, "share_with_under_four_bonds": 0.0}, "largest_force_left_ev_angstrom": 0.195, "quench_ps": 13.8, "structure_from_learned_potential": {"lattice_angstrom": [[10.88, 0.0, 0.0], [0.0, 10.88, 0.0], [0.0, 0.0, 32.736]], "sites_fractional": [["Si", 0.9724, 0.9903, 0.4172], ["Si", 0.2817, 0.2724, 0.4212], ["Si", 0.9724, 0.4822, 0.4144], ["Si", 0.2758, 0.757, 0.4153], ["Si", 0.5013, 0.9834, 0.4172], ["Si", 0.7748, 0.2631, 0.4169], ["Si", 0.4763, 0.494, 0.4127], ["Si", 0.7736, 0.7743, 0.4137], ["Si", 0.1286, 0.3731, 0.3784], ["Si", 0.3729, 0.1179, 0.3783], ["Si", 0.128, 0.8796, 0.3792], ["Si", 0.3687, 0.6225, 0.3686], ["Si", 0.6256, 0.374, 0.3777], ["Si", 0.8728, 0.1246, 0.3721], ["Si", 0.6262, 0.8727, 0.372], ["Si", 0.8732, 0.6254, 0.373], ["Si", 0.0043, 0.2507, 0.3336], ["Si", 0.2471, 0.0012, 0.3343], ["Si", 0.0048, 0.753, 0.3343], ["Si", 0.2428, 0.494, 0.3316], ["Si", 0.4995, 0.2464, 0.3353], ["Si", 0.748, 0.0007, 0.3313], ["Si", 0.5008, 0.7483, 0.3312], ["Si", 0.7457, 0.499, 0.3331], ["Si", 0.125, 0.125, 0.2908], ["Si", 0.375, 0.375, 0.2908], ["Si", 0.125, 0.625, 0.2908], ["Si", 0.375, 0.875, 0.2908], ["Si", 0.625, 0.125, 0.2908], ["Si", 0.875, 0.375, 0.2908], ["Si", 0.625, 0.625, 0.2908], ["Si", 0.875, 0.875, 0.2908], ["Si", 0.0, 0.0, 0.2493], ["Si", 0.25, 0.25, 0.2493], ["Si", 0.0, 0.5, 0.2493], ["Si", 0.25, 0.75, 0.2493], ["Si", 0.5, 0.0, 0.2493], ["Si", 0.75, 0.25, 0.2493], ["Si", 0.5, 0.5, 0.2493], ["Si", 0.75, 0.75, 0.2493], ["Si", 0.125, 0.375, 0.2077], ["Si", 0.375, 0.125, 0.2077], ["Si", 0.125, 0.875, 0.2077], ["Si", 0.375, 0.625, 0.2077], ["Si", 0.625, 0.375, 0.2077], ["Si", 0.875, 0.125, 0.2077], ["Si", 0.625, 0.875, 0.2077], ["Si", 0.875, 0.625, 0.2077], ["Si", 0.0, 0.25, 0.1662], ["Si", 0.25, 0.0, 0.1662], ["Si", 0.0, 0.75, 0.1662], ["Si", 0.25, 0.5, 0.1662], ["Si", 0.5, 0.25, 0.1662], ["Si", 0.75, 0.0, 0.1662], ["Si", 0.5, 0.75, 0.1662], ["Si", 0.75, 0.5, 0.1662], ["Si", 0.125, 0.125, 0.1246], ["Si", 0.375, 0.375, 0.1246], ["Si", 0.125, 0.625, 0.1246], ["Si", 0.375, 0.875, 0.1246], ["Si", 0.625, 0.125, 0.1246], ["Si", 0.875, 0.375, 0.1246], ["Si", 0.625, 0.625, 0.1246], ["Si", 0.875, 0.875, 0.1246], ["Si", 0.9977, 0.0063, 0.0812], ["Si", 0.2463, 0.2511, 0.081], ["Si", 0.0038, 0.4985, 0.0815], ["Si", 0.2487, 0.7482, 0.0832], ["Si", 0.499, 0.0041, 0.0819], ["Si", 0.7526, 0.2463, 0.0824], ["Si", 0.4968, 0.5066, 0.084], ["Si", 0.7493, 0.7479, 0.0816], ["Si", 0.1119, 0.3629, 0.0382], ["Si", 0.3763, 0.1285, 0.038], ["Si", 0.1264, 0.8769, 0.0428], ["Si", 0.3705, 0.6247, 0.0401], ["Si", 0.6233, 0.3776, 0.0462], ["Si", 0.8721, 0.1274, 0.0352], ["Si", 0.6205, 0.8742, 0.0407], ["Si", 0.8812, 0.6272, 0.0389], ["Si", 0.9393, 0.2524, 0.9773], ["Si", 0.2639, 0.9799, 0.9996], ["Si", 0.9875, 0.7782, 0.9989], ["Si", 0.2661, 0.4695, 0.0018], ["Si", 0.488, 0.2811, 0.0], ["Si", 0.7625, 0.9719, 0.9969], ["Si", 0.4708, 0.7763, 0.9994], ["Si", 0.7614, 0.4815, 0.0039], ["O", 0.3869, 0.5833, 0.8924], ["Ta", 0.7853, 0.0263, 0.767], ["O", 0.1318, 0.3934, 0.7241], ["O", 0.414, 0.3642, 0.8516], ["Zr", 0.5339, 0.7497, 0.4733], ["Zr", 0.7313, 0.2882, 0.8279], ["Zr", 0.1137, 0.3858, 0.5604], ["O", 0.998, 0.522, 0.6499], ["O", 0.247, 0.1187, 0.876], ["Zr", 0.665, 0.098, 0.5967], ["O", 0.8543, 0.1922, 0.9376], ["Zr", 0.2819, 0.2419, 0.8333], ["O", 0.7643, 0.2102, 0.4656], ["O", 0.3309, 0.0563, 0.6341], ["O", 0.5363, 0.954, 0.4701], ["O", 0.2735, 0.8893, 0.5767], ["Ta", 0.4186, 0.9206, 0.608], ["O", 0.535, 0.2281, 0.6178], ["O", 0.6712, 0.1965, 0.8803], ["Zr", 0.9009, 0.636, 0.6154], ["O", 0.1635, 0.6894, 0.7668], ["Zr", 0.2434, 0.7581, 0.817], ["O", 0.0412, 0.7462, 0.9537], ["O", 0.3255, 0.3141, 0.6605], ["O", 0.2404, 0.1177, 0.7051], ["Zr", 0.9138, 0.1373, 0.5118], ["Zr", 0.4069, 0.3675, 0.6056], ["Zr", 0.3658, 0.3476, 0.5069], ["O", 0.0095, 0.0043, 0.5388], ["O", 0.8791, 0.8787, 0.9901], ["O", 0.7404, 0.5954, 0.5871], ["O", 0.8332, 0.1126, 0.8262], ["Zr", 0.7386, 0.6602, 0.7207], ["O", 0.7234, 0.8974, 0.8693], ["Zr", 0.7088, 0.333, 0.9264], ["O", 0.0011, 0.5502, 0.4571], ["O", 0.8513, 0.1683, 0.5771], ["O", 0.4765, 0.5347, 0.6319], ["O", 0.8775, 0.371, 0.4245], ["Zr", 0.1766, 0.9806, 0.6682], ["O", 0.0684, 0.2597, 0.9517], ["O", 0.152, 0.1703, 0.7907], ["O", 0.0747, 0.0132, 0.6153], ["O", 0.879, 0.6907, 0.8417], ["Zr", 0.7827, 0.0493, 0.8968], ["O", 0.4997, 0.7617, 0.6141], ["O", 0.5253, 0.7173, 0.5304], ["O", 0.096, 0.4671, 0.7989], ["Zr", 0.7166, 0.9057, 0.6733], ["Ta", 0.7375, 0.7761, 0.8268], ["O", 0.8288, 0.3746, 0.8766], ["O", 0.323, 0.8343, 0.6609], ["O", 0.8084, 0.7247, 0.6615], ["O", 0.5905, 0.7575, 0.6933], ["O", 0.1978, 0.4064, 0.8731], ["Zr", 0.0019, 0.4026, 0.8531], ["Ta", 0.2187, 0.5528, 0.9017], ["O", 0.2357, 0.4704, 0.6052], ["Zr", 0.0047, 0.813, 0.7558], ["O", 0.2983, 0.2855, 0.5587], ["Zr", 0.5632, 0.6096, 0.5785], ["O", 0.68, 0.5075, 0.962], ["O", 0.688, 0.6984, 0.7771], ["O", 0.7378, 0.0675, 0.71], ["O", 0.1052, 0.7816, 0.5218], ["Ta", 0.0968, 0.8856, 0.5665], ["O", 0.0412, 0.224, 0.8587], ["O", 0.8503, 0.3788, 0.9778], ["O", 0.9862, 0.0685, 0.4587], ["O", 0.5247, 0.9987, 0.5707], ["O", 0.9794, 0.0002, 0.8866], ["O", 0.455, 0.5692, 0.7277], ["O", 0.0029, 0.7794, 0.5988], ["O", 0.9221, 0.2992, 0.7268], ["O", 0.0151, 0.2787, 0.5238], ["O", 0.604, 0.463, 0.891], ["O", 0.8756, 0.387, 0.8031], ["O", 0.224, 0.4708, 0.5126], ["O", 0.1906, 0.024, 0.9588], ["O", 0.9647, 0.0632, 0.7602], ["O", 0.8156, 0.8644, 0.7278], ["O", 0.7095, 0.2035, 0.7698], ["Zr", 0.4266, 0.6793, 0.6712], ["O", 0.5587, 0.2846, 0.7043], ["O", 0.0568, 0.2878, 0.6168], ["Zr", 0.7494, 0.2615, 0.706], ["O", 0.0893, 0.8741, 0.7083], ["O", 0.3999, 0.8379, 0.4293], ["O", 0.0152, 0.1104, 0.6807], ["O", 0.1709, 0.7076, 0.8741], ["O", 0.5156, 0.2289, 0.5037], ["O", 0.646, 0.9453, 0.7915], ["O", 0.0226, 0.5403, 0.8978], ["Ta", 0.9514, 0.1516, 0.6247], ["O", 0.3751, 0.8686, 0.8032], ["Zr", 0.5323, 0.416, 0.7472], ["O", 0.8021, 0.6978, 0.9221], ["O", 0.3767, 0.3761, 0.9864], ["Zr", 0.1086, 0.1173, 0.9151], ["O", 0.6038, 0.4273, 0.8057], ["O", 0.4634, 0.0441, 0.7243], ["O", 0.3672, 0.8778, 0.9858], ["Zr", 0.0885, 0.1926, 0.7313], ["O", 0.2616, 0.2364, 0.4687], ["O", 0.5759, 0.2568, 0.9605], ["Ta", 0.4875, 0.5119, 0.8465], ["O", 0.5295, 0.7283, 0.9568], ["O", 0.6071, 0.6742, 0.855], ["O", 0.5635, 0.0019, 0.6479], ["O", 0.229, 0.6837, 0.4551], ["O", 0.707, 0.7389, 0.4566], ["O", 0.3607, 0.3724, 0.7661], ["O", 0.9236, 0.6389, 0.7418], ["Zr", 0.2666, 0.5254, 0.7524], ["Zr", 0.9663, 0.7137, 0.899], ["Zr", 0.9649, 0.4605, 0.7556], ["Zr", 0.1126, 0.6129, 0.4988], ["O", 0.2186, 0.532, 0.958], ["O", 0.877, 0.8761, 0.4263], ["O", 0.3847, 0.386, 0.4326], ["O", 0.7963, 0.9906, 0.6261], ["O", 0.7223, 0.468, 0.7233], ["O", 0.3599, 0.5945, 0.8098], ["O", 0.872, 0.8912, 0.8002], ["O", 0.7147, 0.9967, 0.9506], ["O", 0.4231, 0.1512, 0.8111], ["O", 0.0238, 0.5436, 0.5542], ["Zr", 0.4308, 0.1557, 0.6764], ["O", 0.5976, 0.1115, 0.4244], ["O", 0.4818, 0.4542, 0.553], ["O", 0.8045, 0.2282, 0.65], ["O", 0.1079, 0.8913, 0.807], ["O", 0.7235, 0.0642, 0.5266], ["Ta", 0.6184, 0.1119, 0.4836], ["Zr", 0.634, 0.6397, 0.9187], ["Zr", 0.4715, 0.0061, 0.7816], ["O", 0.2576, 0.5782, 0.6893], ["Zr", 0.1633, 0.4435, 0.6593], ["Zr", 0.0181, 0.058, 0.8228], ["O", 0.5063, 0.5779, 0.4525]]}, "structure_after_r2scan": {"lattice_angstrom": [[10.88, 0.0, 0.0], [0.0, 10.88, 0.0], [0.0, 0.0, 32.736]], "sites_fractional": [["Si", 0.971, 0.99, 0.4179], ["Si", 0.2788, 0.2722, 0.4204], ["Si", 0.9735, 0.4842, 0.4146], ["Si", 0.2764, 0.759, 0.4149], ["Si", 0.5022, 0.9835, 0.4174], ["Si", 0.7779, 0.2667, 0.4169], ["Si", 0.4761, 0.4934, 0.4128], ["Si", 0.7737, 0.7745, 0.4135], ["Si", 0.1282, 0.3747, 0.3785], ["Si", 0.372, 0.1177, 0.3787], ["Si", 0.1272, 0.8809, 0.38], ["Si", 0.3692, 0.6227, 0.369], ["Si", 0.6265, 0.3751, 0.3784], ["Si", 0.8735, 0.1252, 0.3728], ["Si", 0.6272, 0.8733, 0.3722], ["Si", 0.8736, 0.6259, 0.3731], ["Si", 0.0041, 0.251, 0.3335], ["Si", 0.2471, 0.0009, 0.3342], ["Si", 0.0051, 0.7534, 0.3343], ["Si", 0.2435, 0.4946, 0.3314], ["Si", 0.4999, 0.2469, 0.3355], ["Si", 0.7489, 0.0016, 0.3313], ["Si", 0.5012, 0.7489, 0.3312], ["Si", 0.7464, 0.4991, 0.333], ["Si", 0.125, 0.125, 0.2908], ["Si", 0.375, 0.375, 0.2908], ["Si", 0.125, 0.625, 0.2908], ["Si", 0.375, 0.875, 0.2908], ["Si", 0.625, 0.125, 0.2908], ["Si", 0.875, 0.375, 0.2908], ["Si", 0.625, 0.625, 0.2908], ["Si", 0.875, 0.875, 0.2908], ["Si", 0.0, 0.0, 0.2493], ["Si", 0.25, 0.25, 0.2493], ["Si", 0.0, 0.5, 0.2493], ["Si", 0.25, 0.75, 0.2493], ["Si", 0.5, 0.0, 0.2493], ["Si", 0.75, 0.25, 0.2493], ["Si", 0.5, 0.5, 0.2493], ["Si", 0.75, 0.75, 0.2493], ["Si", 0.125, 0.375, 0.2077], ["Si", 0.375, 0.125, 0.2077], ["Si", 0.125, 0.875, 0.2077], ["Si", 0.375, 0.625, 0.2077], ["Si", 0.625, 0.375, 0.2077], ["Si", 0.875, 0.125, 0.2077], ["Si", 0.625, 0.875, 0.2077], ["Si", 0.875, 0.625, 0.2077], ["Si", 0.0, 0.25, 0.1662], ["Si", 0.25, 0.0, 0.1662], ["Si", 0.0, 0.75, 0.1662], ["Si", 0.25, 0.5, 0.1662], ["Si", 0.5, 0.25, 0.1662], ["Si", 0.75, 0.0, 0.1662], ["Si", 0.5, 0.75, 0.1662], ["Si", 0.75, 0.5, 0.1662], ["Si", 0.125, 0.125, 0.1246], ["Si", 0.375, 0.375, 0.1246], ["Si", 0.125, 0.625, 0.1246], ["Si", 0.375, 0.875, 0.1246], ["Si", 0.625, 0.125, 0.1246], ["Si", 0.875, 0.375, 0.1246], ["Si", 0.625, 0.625, 0.1246], ["Si", 0.875, 0.875, 0.1246], ["Si", 0.9996, 0.0013, 0.0819], ["Si", 0.2527, 0.2451, 0.0817], ["Si", 0.0011, 0.5037, 0.0831], ["Si", 0.2504, 0.7469, 0.0833], ["Si", 0.4995, 0.0029, 0.0812], ["Si", 0.7536, 0.2448, 0.0829], ["Si", 0.4995, 0.5054, 0.0841], ["Si", 0.7488, 0.7477, 0.0813], ["Si", 0.1271, 0.3779, 0.043], ["Si", 0.3775, 0.1252, 0.0356], ["Si", 0.1293, 0.8741, 0.0424], ["Si", 0.3778, 0.6284, 0.0403], ["Si", 0.6265, 0.3775, 0.0462], ["Si", 0.8744, 0.1222, 0.0372], ["Si", 0.6227, 0.8748, 0.0395], ["Si", 0.8817, 0.6275, 0.0384], ["Si", 0.9878, 0.2749, 0.0009], ["Si", 0.2619, 0.9753, 0.9972], ["Si", 0.9905, 0.7758, 0.9984], ["Si", 0.2781, 0.4747, 0.0026], ["Si", 0.4943, 0.2804, 0.0003], ["Si", 0.7676, 0.9707, 0.9964], ["Si", 0.4749, 0.7759, 0.9977], ["Si", 0.7723, 0.4731, 0.0043], ["O", 0.3704, 0.5745, 0.8893], ["Ta", 0.7889, 0.0194, 0.7675], ["O", 0.1357, 0.3959, 0.7251], ["O", 0.4015, 0.3505, 0.8513], ["Zr", 0.5334, 0.7479, 0.4723], ["Zr", 0.7333, 0.281, 0.8284], ["Zr", 0.1148, 0.3877, 0.5607], ["O", 0.0023, 0.522, 0.6492], ["O", 0.1979, 0.0894, 0.8745], ["Zr", 0.6664, 0.0999, 0.5961], ["O", 0.8657, 0.1666, 0.9278], ["Zr", 0.2683, 0.2215, 0.84], ["O", 0.763, 0.2124, 0.4657], ["O", 0.3405, 0.058, 0.6363], ["O", 0.5378, 0.9544, 0.4701], ["O", 0.2764, 0.894, 0.5785], ["Ta", 0.4252, 0.9218, 0.6088], ["O", 0.5389, 0.2295, 0.6175], ["O", 0.6703, 0.19, 0.88], ["Zr", 0.9117, 0.6313, 0.6113], ["O", 0.1642, 0.6801, 0.7674], ["Zr", 0.2475, 0.7456, 0.8175], ["O", 0.0438, 0.7403, 0.9533], ["O", 0.329, 0.3166, 0.6605], ["O", 0.2446, 0.1218, 0.7069], ["Zr", 0.9133, 0.1404, 0.5117], ["Zr", 0.4078, 0.369, 0.6042], ["Zr", 0.3638, 0.3491, 0.5049], ["O", 0.0073, 0.0108, 0.5418], ["O", 0.8864, 0.8806, 0.9886], ["O", 0.7449, 0.5955, 0.5864], ["O", 0.8334, 0.1002, 0.8268], ["Zr", 0.7499, 0.6587, 0.7186], ["O", 0.6997, 0.8863, 0.8652], ["Zr", 0.7328, 0.3064, 0.9288], ["O", 0.0025, 0.5548, 0.4574], ["O", 0.848, 0.1791, 0.5781], ["O", 0.4816, 0.5336, 0.6307], ["O", 0.88, 0.373, 0.4269], ["Zr", 0.1833, 0.9842, 0.6695], ["O", 0.0692, 0.2525, 0.9598], ["O", 0.1473, 0.1711, 0.7942], ["O", 0.0817, 0.0148, 0.617], ["O", 0.8763, 0.6837, 0.8421], ["Zr", 0.7705, 0.0318, 0.8944], ["O", 0.5014, 0.7603, 0.6126], ["O", 0.5287, 0.7175, 0.5298], ["O", 0.0948, 0.4604, 0.8033], ["Zr", 0.7308, 0.9027, 0.6718], ["Ta", 0.7337, 0.7626, 0.8256], ["O", 0.8191, 0.3785, 0.8781], ["O", 0.3337, 0.8362, 0.6619], ["O", 0.819, 0.7269, 0.6597], ["O", 0.6009, 0.7559, 0.6911], ["O", 0.1866, 0.3937, 0.8788], ["Zr", 0.996, 0.402, 0.8557], ["Ta", 0.2041, 0.5478, 0.9038], ["O", 0.2384, 0.4709, 0.6056], ["Zr", 0.0107, 0.8119, 0.7562], ["O", 0.2977, 0.2886, 0.5579], ["Zr", 0.5675, 0.6086, 0.5771], ["O", 0.7099, 0.494, 0.9587], ["O", 0.6882, 0.6899, 0.7747], ["O", 0.7488, 0.0648, 0.71], ["O", 0.1079, 0.7868, 0.5224], ["Ta", 0.1002, 0.8905, 0.5671], ["O", 0.0194, 0.2199, 0.8631], ["O", 0.8653, 0.3604, 0.9853], ["O", 0.9859, 0.0675, 0.4601], ["O", 0.5247, 0.0019, 0.5701], ["O", 0.9625, 0.9638, 0.887], ["O", 0.463, 0.5733, 0.7271], ["O", 0.0092, 0.7827, 0.5992], ["O", 0.9282, 0.2964, 0.7312], ["O", 0.0142, 0.2824, 0.5244], ["O", 0.5903, 0.4547, 0.8939], ["O", 0.8729, 0.3874, 0.8048], ["O", 0.2225, 0.4755, 0.5134], ["O", 0.176, 0.0192, 0.9589], ["O", 0.9725, 0.0515, 0.7622], ["O", 0.8231, 0.8599, 0.7273], ["O", 0.7155, 0.1964, 0.7705], ["Zr", 0.4353, 0.6798, 0.6704], ["O", 0.5685, 0.2869, 0.7042], ["O", 0.0608, 0.2863, 0.6155], ["Zr", 0.7573, 0.2599, 0.7078], ["O", 0.1006, 0.8765, 0.7099], ["O", 0.401, 0.8395, 0.4294], ["O", 0.0228, 0.1143, 0.6812], ["O", 0.1681, 0.7061, 0.8741], ["O", 0.511, 0.2286, 0.5034], ["O", 0.6444, 0.9412, 0.788], ["O", 0.0182, 0.5473, 0.8968], ["Ta", 0.9535, 0.1508, 0.6243], ["O", 0.3752, 0.8558, 0.7985], ["Zr", 0.5433, 0.4205, 0.7471], ["O", 0.8062, 0.7084, 0.9208], ["O", 0.3839, 0.3776, 0.9866], ["Zr", 0.0643, 0.1128, 0.9205], ["O", 0.6011, 0.413, 0.8074], ["O", 0.4667, 0.0513, 0.7248], ["O", 0.3682, 0.8744, 0.9828], ["Zr", 0.0893, 0.1896, 0.7338], ["O", 0.2569, 0.2399, 0.4686], ["O", 0.5855, 0.2512, 0.962], ["Ta", 0.4833, 0.4952, 0.8501], ["O", 0.5369, 0.7149, 0.957], ["O", 0.6106, 0.6567, 0.8547], ["O", 0.5752, 0.9955, 0.6458], ["O", 0.2323, 0.6878, 0.456], ["O", 0.7057, 0.7334, 0.4559], ["O", 0.3728, 0.3697, 0.7604], ["O", 0.9298, 0.6375, 0.7423], ["Zr", 0.2797, 0.5244, 0.7509], ["Zr", 0.9695, 0.7355, 0.8971], ["Zr", 0.9717, 0.4609, 0.7587], ["Zr", 0.1152, 0.6187, 0.4981], ["O", 0.2168, 0.531, 0.9603], ["O", 0.8748, 0.8771, 0.428], ["O", 0.3834, 0.3846, 0.4321], ["O", 0.8084, 0.9989, 0.626], ["O", 0.7316, 0.4671, 0.723], ["O", 0.3621, 0.5859, 0.8078], ["O", 0.8697, 0.8809, 0.8003], ["O", 0.7108, 0.9907, 0.9508], ["O", 0.4068, 0.1283, 0.8167], ["O", 0.0224, 0.5482, 0.5573], ["Zr", 0.4328, 0.1647, 0.6782], ["O", 0.595, 0.1137, 0.4249], ["O", 0.4835, 0.4544, 0.5525], ["O", 0.8193, 0.2342, 0.6527], ["O", 0.1088, 0.8815, 0.8083], ["O", 0.7249, 0.0683, 0.527], ["Ta", 0.6174, 0.1138, 0.4836], ["Zr", 0.6461, 0.6285, 0.9188], ["Zr", 0.4679, 0.9997, 0.7813], ["O", 0.2651, 0.5778, 0.6882], ["Zr", 0.1664, 0.4443, 0.6601], ["Zr", 0.0228, 0.0466, 0.8267], ["O", 0.5024, 0.5735, 0.454]]}, "definitions": "The barrier for holes is the channel's valence edge less the insulator's, and that for electrons is the insulator's conduction edge less the channel's. By our own rule, the glass's valence edge passes over one filled level for every 20 anions, which in oxides usually puts it 0.2 to 0.7 eV under the highest, and with nitrogen can put it further. Its conduction edge passes over up to as many empty levels that are spread over fewer than ten atoms.", "run_times": ["r²SCAN and HSE06 on the channel's crystal in our DFT code (8 atoms): 26 s on 16 vCPUs (Intel Xeon).", "melt, quench and vibrations of the glass with PET-MAD, 6 runs (93 atoms): 1,764 to 1,951 s each on 4 vCPUs (AMD EPYC).", "r²SCAN relaxation of the glass in our DFT code, 6 runs (93 atoms): 109 to 373 s each on 16 vCPUs (AMD EPYC, Intel Xeon).", "levels of the glass in our DFT code, once with HSE06 and twice with dielectric-dependent PBE0, 6 runs (93 atoms): 173 to 375 s each on 16 vCPUs (AMD EPYC).", "melt and quench of the insulator on the channel with PET-MAD, 10 runs (228 atoms): 620 to 1,123 s each on 16 vCPUs (AMD EPYC, Intel Xeon).", "r²SCAN relaxation of the stack in our DFT code, 10 runs (228 atoms): 136 to 507 s each on 16 vCPUs (AMD EPYC, Intel Xeon)."]}